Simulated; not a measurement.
{"series": "cyclo[C(CH2CH3)(O)CHCHCHCHCH]* → PhEt* + O* (PhEt is ethylbenzene, C8H10), on the clean faces of conductors", "what_changes": "the face", "about": "These values are gathered from the members' own records, and the series may have further members that aren't given here. A pair of members is compared in the methods that have both. The methods disagree on it if two put it in opposite orders, each by more than any stated margin, and it's otherwise too close to tell if one is within that margin. Signs are counted likewise. A percentage is null where the mean size is within the margin. Agreement between methods doesn't show that they're right.", "quantities": [{"quantity": "the reaction's energy, in eV", "methods_and_checks": ["Plane-wave PAW DFT. rev-vdW-DF2 made the structures and vibrations, from starts that learned potentials proposed, and r²SCAN+rVV10, optB88-vdW and RPBE are single points on those structures. optB88-vdW is close kin to rev-vdW-DF2, so their agreement shows little, and RPBE has no dispersion, so it binds large fragments too weakly. A star marks what is adsorbed. Each fragment is alone in its cell on a clean face, where a film that grows is crowded and rough. Energies are electronic, with no zero-point energy unless they say so. Against 9 binding energies of H, O and small molecules on Ru, Rh and Ir, derived from measurements, the mean absolute error was 0.33 eV (29% of the mean size) in rev-vdW-DF2, 0.49 (43%) in r²SCAN+rVV10, 0.33 (29%) in optB88-vdW and 0.29 (25%) in RPBE. In rev-vdW-DF2, all of them were too strong. RPBE's error is mostly that of NH₃ and two alkanes, which it binds too weakly or not at all. In rev-vdW-DF2, 7 differences between them of over 0.2 eV (0.61 on average) were 25% off, and 100% had the right sign. So rev-vdW-DF2 missed our pass mark (0.2 eV and 25%, with differences under 50% off and 85% right in sign). Trends between faces are barely tested. No measured case had a halogen, a precursor or a large ligand, or was on Mo or a compound."], "members": [{"member": "Mo(110)", "rev-vdW-DF2": -1.81, "r²SCAN+rVV10": -1.88, "optB88-vdW": -1.85, "RPBE": -1.85}, {"member": "Mo(321)", "rev-vdW-DF2": -1.53, "r²SCAN+rVV10": -1.63, "optB88-vdW": -1.5, "RPBE": -1.49}, {"member": "Ru(0001)", "rev-vdW-DF2": -1.38, "r²SCAN+rVV10": -1.53, "optB88-vdW": -1.33, "RPBE": -1.2}], "agreement": {"margin": 0.05, "all methods but RPBE": {"on_each_member's_sign": {"agree": 3, "disagree": 0}, "on_each_pair's_order": {"agree": 3, "disagree": 0}}, "all methods": {"on_each_member's_sign": {"agree": 3, "disagree": 0}, "on_each_pair's_order": {"agree": 3, "disagree": 0}}, "r²SCAN+rVV10 against rev-vdW-DF2": {"on_each_member's_sign": {"agree": 3, "disagree": 0}, "on_each_pair's_order": {"agree": 3, "disagree": 0}, "mean_difference": -0.107, "mean_absolute_difference_as_percent_of_the_mean_size": 6.8, "mean_absolute_difference_in_changes_between_members_as_percent_of_their_mean_size": 18.6}, "optB88-vdW against rev-vdW-DF2": {"on_each_member's_sign": {"agree": 3, "disagree": 0}, "on_each_pair's_order": {"agree": 3, "disagree": 0}, "mean_difference": 0.0133, "mean_absolute_difference_as_percent_of_the_mean_size": 2.5, "mean_absolute_difference_in_changes_between_members_as_percent_of_their_mean_size": 20.9}, "RPBE against rev-vdW-DF2": {"on_each_member's_sign": {"agree": 3, "disagree": 0}, "on_each_pair's_order": {"agree": 3, "disagree": 0}, "mean_difference": 0.06, "mean_absolute_difference_as_percent_of_the_mean_size": 5.5, "mean_absolute_difference_in_changes_between_members_as_percent_of_their_mean_size": 51.2}}}, {"quantity": "the barrier, as the rise from the reactants to the highest of them, the top and the products, in eV", "methods_and_checks": ["Plane-wave PAW DFT. rev-vdW-DF2 made the structures and vibrations, from starts that learned potentials proposed, and r²SCAN+rVV10, optB88-vdW and RPBE are single points on those structures. optB88-vdW is close kin to rev-vdW-DF2, so their agreement shows little, and RPBE has no dispersion, so it binds large fragments too weakly. A star marks what is adsorbed. Each fragment is alone in its cell on a clean face, where a film that grows is crowded and rough. Energies are electronic, with no zero-point energy unless they say so. Against 15 barriers of small molecules on Ru, Rh, Ir and NiAl, derived from measurements (three are those of functionals that match molecular beams, one of them RPBE), the mean absolute error was 0.41 eV (46% of the mean size) in rev-vdW-DF2, 0.50 (55%) in r²SCAN+rVV10, 0.35 (39%) in optB88-vdW and 0.16 (18%) in RPBE. On average rev-vdW-DF2 put the 7 from the gas 0.56 eV (77%) too low, the 5 splittings on the surface 0.29 eV (31%) too low and the 3 recombinations 0.28 eV (22%) too high. In rev-vdW-DF2, 29 differences between them of over 0.2 eV (0.87 on average) were 58% off, and 86% had the right sign. So rev-vdW-DF2 missed our pass mark (0.2 eV and 25%, with differences under 50% off and 85% right in sign). RPBE met it. Trends between faces are barely tested. No measured case had a halogen, a precursor or a large ligand, or was on Mo or a silicide."], "members": [{"member": "Mo(110)", "rev-vdW-DF2": 0.11, "r²SCAN+rVV10": 0.12, "optB88-vdW": 0.11, "RPBE": 0.21}, {"member": "Mo(321)", "rev-vdW-DF2": 0.25, "r²SCAN+rVV10": 0.34, "optB88-vdW": 0.21, "RPBE": 0.53}, {"member": "Ru(0001)", "rev-vdW-DF2": 0.35, "r²SCAN+rVV10": 0.36, "optB88-vdW": 0.34, "RPBE": 0.44}], "agreement": {"margin": 0.05, "all methods but RPBE": {"on_each_member's_sign": {"agree": 3, "disagree": 0}, "on_each_pair's_order": {"agree": 2, "disagree": 0, "too_close_to_tell": 1}}, "all methods": {"on_each_member's_sign": {"agree": 3, "disagree": 0}, "on_each_pair's_order": {"agree": 2, "disagree": 1}}, "r²SCAN+rVV10 against rev-vdW-DF2": {"on_each_member's_sign": {"agree": 3, "disagree": 0}, "on_each_pair's_order": {"agree": 2, "disagree": 0, "too_close_to_tell": 1}, "mean_difference": 0.0367, "mean_absolute_difference_as_percent_of_the_mean_size": 15.5, "mean_absolute_difference_in_changes_between_members_as_percent_of_their_mean_size": 33.3}, "optB88-vdW against rev-vdW-DF2": {"on_each_member's_sign": {"agree": 3, "disagree": 0}, "on_each_pair's_order": {"agree": 3, "disagree": 0}, "mean_difference": -0.0167, "mean_absolute_difference_as_percent_of_the_mean_size": 7.0, "mean_absolute_difference_in_changes_between_members_as_percent_of_their_mean_size": 16.7}, "RPBE against rev-vdW-DF2": {"on_each_member's_sign": {"agree": 3, "disagree": 0}, "on_each_pair's_order": {"agree": 2, "disagree": 1}, "mean_difference": 0.157, "mean_absolute_difference_as_percent_of_the_mean_size": 66.2, "mean_absolute_difference_in_changes_between_members_as_percent_of_their_mean_size": 79.2}}}]}